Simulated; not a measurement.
{"formula": "Sr2OI2", "space_group": "Ibam", "property": "spin–orbit splittings at the band edges", "method": {"name": "r²SCAN with spin–orbit coupling", "program": "dft", "known_error": "In our tests on 11 semiconductors with no atom heavier than tellurium, r²SCAN's split-off energies were typically 5% under the measured ones (in Carrier and Wei, arXiv:cond-mat/0403409), while its gaps are usually too narrow, and its spin splittings have had only one test against measurement (Sakano et al., arXiv:1205.3005)."}, "notes": ["The bands, and so the gap, were made self-consistent with spin–orbit coupling, with no atom moved.", "The crystal has an inversion, which with time reversal keeps every level twofold, so no band's spins are split.", "Coordinates of k are in the reciprocal axes of the conventional cell.", "The remaining notes are on the crystal's structure and ground state.", "The gap in r²SCAN+rVV10 is typically 20 to 30% too narrow, by our tests.", "With spin–orbit coupling a gap in r²SCAN+rVV10 is usually too narrow, so it needn't be nearer the real one than the gap without."], "structure": {"cell": {"a": 7.379, "b": 13.063, "c": 6.485}, "sites": [["Sr", "8j", 0.1719, 0.0902, 0], ["O", "4a", 0, 0, 0.25], ["I", "8j", 0.1513, 0.3493, 0]], "relaxed_in": "r²SCAN+rVV10", "starting_structure": "a measured one from the Crystallography Open Database"}, "values": {"r²SCAN_gap_without_the_coupling_eV": 3.69, "r²SCAN_gap_with_the_coupling_eV": 3.53, "valence_top_at": "Γ", "conduction_bottom_at": "zone-boundary point k = (0, 1, 0)", "valence_spin_splitting_meV": 0, "valence_spin_splitting_coefficient_α_eV_Å": 0, "conduction_spin_splitting_meV": 0, "conduction_spin_splitting_coefficient_α_eV_Å": 0}, "ground_state": {"method": "r²SCAN+rVV10", "program": "dft", "energy_above_hull_meV_per_atom": 0, "magnetic_order": "none"}, "notes_on_the_results": {"notes": ["Without the coupling, neither edge is a threefold level that lies clear of the other bands, so no split-off energy is given."]}, "run_times": {"this_property": ["r²SCAN single point, 2 runs (10 atoms): 6 s (32 k-points) and 13 s (135 k-points) on 4 vCPUs (AMD EPYC).", "r²SCAN single point with band energies, 3 runs (10 atoms, 32 k-points): from 10 s (bands at 10 k-points) to 20 s (bands at 62 k-points) on 4 vCPUs (AMD EPYC), summing to 42 s.", "r²SCAN+SOC single point with band energies (10 atoms, 32 k-points, with a search for the band edges over many further k-points): 16 s on 16 vCPUs (AMD EPYC).", "Together these used 8.3 vCPU-minutes."]}}